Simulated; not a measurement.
{"film": "amorphous InGaZnO₄ of low density (5.53 g/cm³)", "defect": "one H in an oxygen vacancy", "method": "Plane-wave PAW DFT in VASP 6.6.1, with the potentials In_d, Ga_d_GW, Zn, O and H, at 450 eV, in a periodic amorphous cell of about 72 metal atoms, made self-consistent at the one k-point (¼, ¼, ¼). Each run begins with a rough one in PBEsol, which in a charged cell gives a BRMIX warning, as it starts from neutral atoms. Every run is a single point at a structure that r²SCAN relaxed in our DFT code, in a cell that a learned potential had quenched. A defect's structure is a minimum from a search about one site. It needn't be the lowest there, nor its charge the stable one. The cell has one defect for about 100 O, and a uniform background cancels any charge. Its O are matched to the perfect film's by the least movement, which also names any vacant site, and a distance from the defect is from the nearest of that site and its H. r²SCAN and LAK are meta-GGAs, and HSE06 is a screened hybrid. A shift is a core electron's binding energy, as XPS sees it, less its element's mean in the perfect cell. An initial-state shift has no hole, and is that of the depth of r²SCAN's 1s level, for the metals too. A shift with the hole comes from the cost in total energy of taking an electron from one atom's O 1s, In 3d, Ga 2p or Zn 2p shell and out of the cell, while the valence electrons relax, without spin, and the atoms and the other core electrons are held. That cost less the 1s level's depth is set against its mean over eight O, or two atoms of that metal, drawn at random from the perfect cell, and the difference is added to the initial-state shift. A defect's cell is aligned with the perfect one on the levels of the half of the atoms that lie furthest from the defect. The atoms described are any hydroxyl's O, the nearest metal to any H on metal and, where electrons are trapped, the nearby metal or pair of metals whose spheres gain most s electrons in r²SCAN. Beside an H, those must also match the metals that hold the electrons in our DFT code. If that leaves no O or no metal, the most changed one is added, which is that within 4 Å whose 1s level the defect moves most, up or down. In, Ga and Zn count as bonded to O within 2.65, 2.35 and 2.5 Å, and to H within 2.45, 2.2 and 2.25, and H to O within 1.3.", "film's_making": "The film is modelled by 8 cubic, periodic and stoichiometric cells of 168 atoms, with no surface and no hydrogen of their own. A learned potential cooled each from a melt, at 10 K/ps from 1,900 to 700 K, in a swollen box that it then released, which left it less dense, with wider voids. r²SCAN relaxed the cells to zero pressure, though a cube keeps a shear stress of about 1 GPa, and aged them: it put a vacancy (neutral, and +2) or a proton at each O, or a hydride beside each metal atom, relaxed, undid that and relaxed again, and kept any form that was over 0.04 eV lower with no O–O or metal–metal bond. A wider search can still find lower ones. A sputtered or ALD film isn't made so, and its structure may differ.", "known_errors": "An initial-state shift can have the wrong sign beside a defect: in our first 450 or so defects, r²SCAN's hole added 0.4 to 1.0 eV at a hydroxyl, and took 0.3 to 1.0 eV from a metal with trapped electrons, 0.2 ± 0.1 from a hydride's metal and 0.1 ± 0.2 from an O beside a vacancy. Beside a charged defect that was alone, with no free carriers, the shifts would be roughly 0.2 eV higher for each positive charge and lower for each negative one, which can be 100% of them, and that isn't added. The few drawn atoms leave the zero of the shifts with a hole unsure by about 0.04 eV, or 8% of a shift of 0.5 eV. In five defects' cells, a cutoff of 600 eV or four k-points moved r²SCAN's shifts by at most 0.01 eV, or 2% of their mean size. Between gases, such shifts were within about 5% of those of PySCF with all electrons, though each metal had only two or three gases. No larger cell was tried, and no second code has repeated a film.", "lab_check": "Against hydroxyls' measured O 1s shifts in eight crystalline hydroxides and oxyhydroxides, r²SCAN's were 14% (0.16 eV) off on average, mostly too small, which passes our bar of 25%. LAK's and HSE06's were 12% off. In amorphous InGaZnO₄, ZnGa₂O₄ and ZnAl₂O₄, seven separations of O 1s from a metal's line, less the same in that metal's own oxide, were 92% (0.23 eV) off in r²SCAN, which misses that bar, though the sources themselves scatter by 0.1 to 0.3 eV. The shifts of metal–metal bonds in GaSe and InSe had the right sign and were 33% too small, but are too few for a test. No shift at a vacancy or a hydride was checked.", "series": "XPS shifts: single H atoms in oxygen vacancies in amorphous InGaZnO₄ of low density (5.53 g/cm³)", "cell": {"name": "cell 7, site 152", "atoms_with_no_defect": "In24 Ga24 Zn24 O96", "side_Å": 13.14, "film's_density_g/cm³": 5.53}, "charge": "+1", "hydrogen_is": "H on metal", "metals_about_the_vacant_site_in_the_perfect_film": "Ga3Zn", "atoms_within_4_Å_of_the_defect_or_described_below,_by_their_numbers_in_this_cell,_xyz_in_Å": "the vacant site: -3.04 -2.91 -1.06; H 167: 0.00 0.00 0.00; In 12: 0.91 -1.26 -0.76; Ga 46: -4.15 -3.78 -2.57; O 80: -0.98 -2.61 -0.79; O 158: -4.44 -4.56 -0.93; Zn 55: -2.24 -1.19 0.09; O 157: -0.45 1.58 1.57; O 91: -4.00 -1.87 0.86; Ga 28: -4.69 -3.56 0.61; Zn 66: -0.32 -0.19 2.42; Ga 40: -1.11 -3.15 -2.56; O 164: -2.42 -4.36 -2.97; O 77: -4.33 -2.02 -3.00; O 104: -1.17 -1.82 1.75; O 98: -2.80 0.00 -1.34; O 145: 2.98 -0.46 -0.43; Ga 47: -3.13 -0.59 -3.04; O 86: -1.48 -1.50 -3.41; O 144: 1.54 -0.51 2.76; O 107: 1.39 -0.98 -2.74; O 142: 1.67 -2.84 0.56; O 113: -0.37 1.38 -3.03; O 165: -3.66 -4.37 1.91; Zn 56: 0.68 3.03 1.42; O 119: -3.08 0.79 1.27; Zn 50: -0.21 -3.41 0.90; Ga 42: -0.08 -0.24 -3.65; In 10: 3.02 -1.40 1.51; Ga 41: -2.04 1.82 2.44; O 90: 6.45 -2.48 -1.51; In 0: -3.19 1.87 -0.60; In 2: 3.47 1.56 -0.19; Ga 26: -4.54 -6.45 -0.66; In 11: -2.71 -2.76 2.81; O 140: -5.00 -4.80 -3.87; Zn 53: -2.47 -5.78 1.64; O 129: 2.36 3.18 0.44", "about_this_form": ["This form is a minimum in r²SCAN, but not in HSE06. Relaxing it in HSE06 in our DFT code led to another structure, with a move of 0.5 Å. All values here, HSE06's included, are at r²SCAN's structure."], "atoms": [{"line": "O 1s of atom 91", "is": "the most changed O within 4 Å", "neighbours_(and_how_many_O_each_metal_has)": "Ga at 1.84 Å (4 O), Zn at 2.04 Å (5 O), In at 2.15 Å (5 O), In at 2.50 Å (5 O)", "from_the_defect_Å": 2.38, "in_the_perfect_film": "Ga at 1.90 Å (5 O), Zn at 2.07 Å (5 O), In at 2.07 Å (5 O), In at 2.25 Å (5 O)", "moved_from_there_Å": 0.32, "initial-state_shift_in_r²SCAN_eV": 0.34, "of_which_the_change_from_the_perfect_film_eV": 0.75, "shift_with_the_hole_eV": {"r²SCAN": 0.36, "LAK": 0.38, "HSE06": 0.37}}, {"line": "In 3d of atom 12", "is": "the nearest metal to an H on metal", "neighbours": "O at 2.06, 2.19, 2.24 and 2.32 Å; H at 1.73 Å; nearest metal Zn at 2.94 Å", "from_the_defect_Å": 1.73, "in_the_perfect_film": "O at 2.05, 2.11, 2.16, 2.20, 2.23 and 2.37 Å; nearest metal Zn at 2.97 Å", "moved_from_there_Å": 1.14, "initial-state_shift_in_r²SCAN_eV": 0.39, "of_which_the_change_from_the_perfect_film_eV": 0.48, "shift_with_the_hole_eV": {"r²SCAN": 0.22, "LAK": 0.21, "HSE06": 0.19}}], "other_atoms_within_4_Å": {"columns": "the atom (and its neighbours), its distance from the defect in Å, its initial-state shift in r²SCAN, and the change in that from the perfect film, in eV", "rows": ["Ga 46 (4 O, was 5 O) 2.07 0.42 0.52", "O 80 (InGaZn2) 2.10 0.26 0.34", "O 158 (Ga3, was Ga4) 2.17 0.89 0.49", "Zn 55 (5 O) 2.22 0.19 0.43", "O 157 (GaZn2) 2.27 -0.50 -0.14", "Ga 28 (4 O, was 5 O) 2.44 0.00 0.46", "Zn 66 (4 O) 2.45 0.01 0.13", "Ga 40 (4 O, was 5 O) 2.46 0.05 -0.04", "O 164 (Ga2Zn) 2.48 0.32 0.50", "O 77 (Ga3) 2.50 0.51 0.35", "O 104 (InZn3) 2.79 0.28 0.24", "O 98 (InGaZn) 2.93 -0.01 0.21", "O 145 (In3Ga, was In3) 3.04 0.43 0.53", "Ga 47 (4 O) 3.05 0.28 0.15", "O 86 (Ga3) 3.15 0.47 0.27", "O 144 (InGaZn2) 3.21 0.74 0.23", "O 107 (In2GaZn) 3.23 0.44 0.26", "O 142 (In2Zn2) 3.34 0.61 0.39", "O 113 (Ga2) 3.35 -0.58 0.15", "O 165 (InGaZn) 3.36 0.19 0.43", "Zn 56 (4 O) 3.42 0.01 -0.06", "O 119 (In2GaZn, was In2Ga) 3.43 0.06 0.37", "Zn 50 (4 O) 3.47 0.44 0.27", "Ga 42 (4 O) 3.66 -0.02 0.20", "In 10 (5 O) 3.66 0.34 0.43", "Ga 41 (4 O) 3.66 -0.14 0.02", "O 90 (Ga3, was InGa3) 3.71 -0.42 -0.57", "In 0 (5 O) 3.74 0.20 0.20", "In 2 (5 O) 3.81 -0.04 0.02", "Ga 26 (4 O) 3.87 0.31 0.13", "In 11 (5 O) 3.88 -0.10 0.29", "O 140 (InGaZn2) 3.92 0.48 0.40", "Zn 53 (4 O) 3.98 0.23 0.21", "O 129 (In3Zn) 3.99 0.06 -0.03"]}, "initial-state_shifts_in_r²SCAN_of_the_cell's_95_O": {"mean_change_from_the_perfect_film_of_the_19_within_4_Å_eV": 0.27, "greatest_eV": {"here": 0.89, "at_the_same_sites_in_the_perfect_film": 0.65}, "number_over_+0.8_eV": {"here": 1, "at_the_same_sites_in_the_perfect_film": 0}}, "rough_addition_to_the_shifts_beside_the_defect_if_it_were_alone,_with_no_background_or_free_carriers,_as_a_point_charge_in_the_film's_calculated_static_permittivity_eV": 0.24, "mean_seconds_for_one_hole_on_16_vCPUs,_with_the_last_two_starting_from_r²SCAN's_orbitals": {"the start in PBEsol": 366, "r²SCAN": 613, "LAK": 727, "HSE06": 3292}, "run_times": ["r²SCAN ground state, with core levels and field gradients, in VASP, 2 runs (168 atoms): 681 to 804 s each on 16 vCPUs (AMD EPYC, Intel Xeon).", "single points with a core hole in r²SCAN, then LAK, then HSE06, in VASP, 2 runs (168 atoms): 4,588 to 5,411 s each on 16 vCPUs (AMD EPYC).", "LAK ground state, with core levels and field gradients, in VASP (168 atoms): 882 s on 16 vCPUs (AMD EPYC).", "HSE06 ground state, with core levels and field gradients, in VASP (168 atoms): 4,144 s on 16 vCPUs (AMD EPYC)."]}